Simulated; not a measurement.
{"formula": "AgInW2O8", "space_group": "P2/c", "property": "point defect", "of": {"defect": "W on In's site"}, "method": {"name": "r²SCAN supercell at one k-point, searched from several starting structures in PBEsol, relaxed in VASP, given its energies by single points in our DFT code, corrected for its size, and set against HSE06's band edges", "program": "VASP 6.6.1 for the supercells' structures, with our DFT code for their energies, our DFT code for the band edges and the permittivity, our DFT code for the search for higher spins, and pydefect 0.10.1 for the correction", "known_error": "This sort of defect wasn't checked systematically, but donors' levels deeper than 0.1 eV were 0.4 eV from measured ones on average, and anion vacancies' 0.6 eV; formation energies were 0.5 eV off for Schottky and Frenkel pairs, nearly all in halides, and a like calculation of neutral oxygen vacancies was 0.8 eV off. All those tests but the oxygen vacancies' had VASP's energies for the supercells, and not our DFT code's. For those energies the cells weren't relaxed again in our DFT code, which would usually change the energies only slightly. A capture's relaxation and emission peak are more sensitive to that."}, "notes": ["Charges from +3 to −1 were calculated, in a supercell of 96 atoms whose images lie 11.6 Å apart. There, at one mean-value k-point, away from Γ, VASP relaxed 19 defect structures with PBEsol, and then, with r²SCAN, the best at each charge that the defect held. A relaxation stops, often at its first step in the second functional, once it is predicted to gain under 4 meV more in the first or 8 meV in the second, and that gain is counted. One that runs out of steps may have up to 50 meV left. The size correction (after Kumagai and Oba) uses a static permittivity of 11.0 to 17.4 by axis.", "Where W has a partly filled d or f shell, its levels are less sure, since r²SCAN misplaces such a shell.", "The remaining notes are on the crystal's structure and ground state.", "r²SCAN puts Cu's and Ag's filled d levels too high, so such a compound's gap is typically 0.8 to 1.5 eV too narrow, and can close."], "caution": "Some of these results are doubtful; see the notes after them.", "values": {"host_band_gap_eV": 3.52, "stable_charges": [3, 2, 1, 0], "further_charges_may_be_stable": true, "transition_levels": [{"charges": "+3/+2", "above_valence_band_eV": 1.74, "below_conduction_band_eV": 1.78}, {"charges": "+2/+1", "above_valence_band_eV": 2.29, "below_conduction_band_eV": 1.23}, {"charges": "+1/0", "above_valence_band_eV": 2.82, "below_conduction_band_eV": 0.7}], "formation_energy_with_fermi_level_at_valence_band_top_eV": {"+3": -2.42, "+2": -0.68, "+1": 1.61, "0": 4.43}, "formation_energy_with_fermi_level_in_mid_gap_eV": 2.84, "growth_for_these_energies": {"favours_the_defect": "most", "chemical_potentials_from_elements_at_0_K_eV": {"W": -5.51, "In": -2.76}, "in_equilibrium_with": ["elemental Ag", "solid WO₃ from the Materials Project", "solid In₂WO₆ (structure by analogy)"]}, "opposite_growth": {"chemical_potentials_from_elements_at_0_K_eV": {"W": -5.99, "In": -2.98}, "in_equilibrium_with": ["elemental Ag", "O₂ gas at 1000 K and 1 bar", "solid In₂O₃ from the Materials Project"], "adds_to_formation_energy_eV": 0.27}, "unpaired_electrons": {"+3": 0, "+2": 1, "+1": 2, "0": 3}, "capture_of_a_carrier": {"charge_before": 3, "captures": "electron", "zero_phonon_line_eV": 1.78, "relaxation_energy_eV": 0.57, "mean_phonon_energy_meV": 70, "huang_rhys_factor": null, "classical_barrier_to_nonradiative_capture_eV": null, "emission_peak_if_radiative_eV": 1.21, "emission_width_at_300_K_eV": 0.5}}, "structure": {"cell": {"a": 10.271, "b": 5.84, "c": 5.039, "beta": 90.84}, "sites": [["Ag", "2e", 0, 0.186, 0.25], ["In", "2f", 0.5, 0.1858, 0.25], ["W", "4g", 0.2597, 0.3223, 0.7549], ["O", "4g", 0.1476, 0.1319, 0.6197], ["O", "4g", 0.1714, 0.4051, 0.0622], ["O", "4g", 0.369, 0.3961, 0.4514], ["O", "4g", 0.3847, 0.1234, 0.8963]], "relaxed_in": "r²SCAN", "starting_structure": "a calculated one from the Materials Project"}, "ground_state": {"method": "r²SCAN", "program": "our DFT code", "energy_above_hull_meV_per_atom": 0, "magnetic_order": "none"}, "notes_on_the_results": {"notes": ["Aligned by the mean electrostatic potential, HSE06's valence-band top lies 0.81 eV below r²SCAN's, and its conduction-band bottom 0.39 eV above r²SCAN's, whose gap is 2.32 eV with the supercell's settings. These values leave out spin–orbit coupling, which narrows the ground state's gap by 0.08 eV. Unless it is said below, a deep level stays put while those edges move, so its depth changes by that edge's shift.", "The formation energies and levels are from single points in our DFT code with r²SCAN, at the same k-point, on the structures that VASP relaxed: the perfect cell's and the defect's at charges of +3, +2, +1, 0 and −1. The elements' energies are our DFT code's too, as the chemical potentials are. The structures, the spins, the orbitals that decide which states count and the relaxation that follows a capture are VASP's. So are r²SCAN's own gap and band edges above, and the energy by which the perfect crystal traps a carrier, which therefore compares only roughly with the energies here.", "At a charge of +3, it has 6 O at 1.82 to 2.10 Å, where In had 6 O at 2.09 to 2.29 Å. At a charge of +2, with one unpaired electron and 78% of the atoms' spin on one W, it has 6 O at 1.86 to 2.12 Å, where In had 6 O at 2.09 to 2.29 Å. At a charge of +1, with two unpaired electrons and 72% of the atoms' spin on one W, it has 6 O at 1.94 to 2.10 Å, where In had 6 O at 2.09 to 2.29 Å. At a charge of 0, with three unpaired electrons and 71% of the atoms' spin on one W, it has 6 O at 2.05 to 2.12 Å, where In had 6 O at 2.09 to 2.29 Å.", "Where a closed shell's last filled and first empty orbitals lay close in energy and were at least partly localised, our DFT code relaxed it in r²SCAN both without spin and as a triplet. For the charge of −1, where they lay 0.20 eV apart, the triplet was then relaxed in VASP too, and there it lies 0.19 eV lower than the closed shell once the spread carriers have moved with the band edges (0.58 eV lower before), and so takes its place. The same test on that triplet gave a quintet, which was then relaxed in VASP too, and there it lies 0.02 eV lower than the triplet, and so takes its place. So the spin at −1 is unsure in r²SCAN. No state with opposed spins and no net moment was sought.", "At a charge of +3 the defect can capture an electron from the conduction-band bottom, which frees 1.78 eV. The atoms then move, by 1.7 amu^½ Å in mass-weighted distance, and give 0.57 eV to phonons, so the emission peaks at 1.21 eV. Of that relaxation, 0.17 eV is the correction for the cell's size, mostly for the ions' polarisation beyond it. The motion and its forces are only those within the cell. By the forces that set off that motion, the phonons' mean energy is 70 meV. That makes the band 0.47 eV wide at half its height in the cold, and 0.50 eV at 300 K. The classical barrier to capture and the Huang–Rhys factor are too sensitive to the small forces that were left on the initial structure to be given. Any error in HSE06's gap passes into these energies. Stiff modes rule the phonons' mean energy, so a Huang–Rhys factor made from it would be a lower bound. This isn't the light of a transition within W's own d or f shells, which wasn't calculated. The electron is taken from its band's edge, though by this method it first traps itself in this crystal, by 0.41 eV, which would lower the zero-phonon line by as much. In our tests in GaN, this method's emission peaks were 0.15 to 0.9 eV too low.", "These further numbers aren't settled. A state at a charge of −1 isn't counted, since a carrier is too loosely held for this method to be trusted on its energy. If it is counted, then by r²SCAN's own states, at +3, +2, +1, 0 and −1, (0/−1) lies 0.02 eV below the conduction-band bottom. A carrier in a wide orbital is counted from its band edge there, and moves with it from r²SCAN to HSE06. The energy of so spread an electron depends on the cell. At its one k-point, the perfect crystal's lowest empty level lies 0.05 eV above the conduction-band bottom.", "O₂ is taken as no richer than at 1000 K and 1 bar, and all else is at 0 K. With the Fermi level less than 0.81 eV above the valence-band top its energy is below zero, so it would form until it had pushed the Fermi level back.", "Each charge's spin was chosen at a k-point that splits degenerate levels, and in PBEsol unless another came close there or a triplet was run as above, so a higher one may be the true one. Only the nearest neighbours are listed, so longer bonds may be left out. In such a compound of W, HSE06's gap may be too wide as well as too narrow, and the levels' depths err with it. The edges' error also passes into the formation energies of charged states, and of those with a shallow or localised carrier.", "Another form of this crystal is 3 meV per atom lower, so this one may be unstable to a distortion that this supercell can't hold."]}, "run_times": {"this_property": ["Our DFT code, r²SCAN single point (24 atoms, 36 k-points): 15 s on 4 vCPUs (AMD EPYC).", "Our DFT code, HSE06 single point with band energies (24 atoms, 36 k-points, bands at 6 k-points): 3.8 min on 16 vCPUs (AMD EPYC).", "Our DFT code, r²SCAN single point with band energies (24 atoms, 64 k-points, bands at 4 k-points): 21 s on 4 vCPUs (AMD EPYC).", "Our DFT code, r²SCAN DFPT Γ-point phonons, permittivity and Born charges with their ground state (24 atoms, 48 k-points, further k-points of its own for the field's response): 87 s on 16 vCPUs (AMD EPYC).", "pydefect, finite-size charge corrections, 26 runs: 2 to 4 s each on 4 vCPUs, summing to 71 s.", "Our DFT code, r²SCAN relaxation of a supercell's atoms, to compare its spins, 4 runs (96 atoms, 1 k-point): from 4.3 min (3 steps) to 10 min (spin-polarised, 3 steps) on 4 vCPUs (Intel Xeon), summing to 30 min.", "Our DFT code, r²SCAN single point, 6 runs (96 atoms, 1 k-point): from 59 s (spin-polarised) to 2.9 min (spin-polarised, charged cell) on 4 vCPUs (Intel Xeon), summing to 8.7 min.", "Its runs, timed or not, include those on the perfect crystal, and any on an element, but not those behind its hull of competing phases."]}}